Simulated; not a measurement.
{"material": "amorphous SiO₂/largely crystalline HfO₂ with an oxide layer of 50% Dy and 50% La", "family": "dipole layers between amorphous silica and largely crystalline hafnia", "design": {"dopant": "La", "codopant": "Dy", "share": 50}, "added_cations_1e14_per_cm2": {"Dy": 3.63, "La": 3.63}, "method": "Learned potentials made this structure. NEP89 quenched the two films, and PET-MAD relaxed them, and then, with every mass set to 25 u, melted the middle of the stack at 5000 K, held it at 3200 K for 4.5 ps, cooled it to 1400 K in 9 ps and then to 100 K, and relaxed it. r²SCAN in our DFT code at 500 eV (PAW, Γ point, dipole correction) then relaxed it for up to 12 steps, towards 0.12 eV/Å. Atoms tagged 0 stayed where the potentials put them, and those tagged 2 moved as one body. The undoped stacks' and crystalline oxides' values were calculated beforehand in our DFT code, with the same PAW files. A threshold shift is the vacuum step of a blank, which is the same stack with a layer of HfO₂, less this stack's. The learned potential is poor for open 4f shells, so it melted Y in place of Dy, and only the DFT relaxation tells the two apart. There Dy is trivalent, with its 4f electrons held in the core, so their levels are left out of the gap.", "check_against_measurements": "This method missed its check: for six elements, differences between mean shifts were 0.32 V off, where 0.25 was allowed and predicting no change gives 0.44. That supports a large change's direction, and not its size. The other quantities are unchecked. Measured with Dy alone, in other stacks: about −0.25 V from a 1 nm cap, of which an unknown share reached the interface (Van Elshocht et al., Journal of Vacuum Science and Technology B 27, 209, 2009).", "limits": "There is no silicon channel, gate metal or fixed charge, and the layer was put at the interface by hand. The potentials have no explicit long-range electrostatics. PET-MAD's energies favour large dipoles more than r²SCAN's do, so it probably exaggerates differences between layers. The slab's free faces can set its gap. The melt's height is fixed by an assumed volume for each oxide, which the added thickness mostly repeats.", "note": "This is one small glass. Its step scatters from glass to glass by 0.6 to 1.2 V, depending on the layer, so only the mean of many is a prediction. A state's shares are as our DFT code divides it among the atoms, and another division would give other shares.", "caution": "Some of these results are doubtful; see the notes after them.", "zero_of_the_shifts": "The blank only adds HfO₂ to HfO₂, which should shift nothing, yet its vacuum step lies 0.26 ± 0.05 V from that of the stack with no layer, for an unknown cause. So the zero of these shifts is unsure by about that much, and those from the blank were mostly more negative than the measured ones.", "threshold_shift_of_all_cells_V": {"mean": -0.479, "standard_error": 0.073, "cells": 128, "mean_from_the_stack_with_no_layer": -0.215}, "r2SCAN": {"vacuum_step_hafnia_less_silica_eV": -0.596, "slab_gap_eV": 3.968, "highest_filled_state_shares": {"Si": 0.01, "O": 0.95, "Hf": 0.02, "La": 0.01, "Dy": 0.01}, "lowest_empty_state_shares": {"Si": 0.05, "O": 0.31, "Hf": 0.01, "La": 0.59, "Dy": 0.03}, "threshold_shift_V": -1.183, "largest_force_left_eV_per_angstrom": 0.079, "dopants": {"Dy": {"effective_coordination_number": 5.36, "oxygen_bond_angstrom": 2.255, "share_of_its_oxygens_on_Si": 0.36, "share_of_its_oxygens_on_Hf": 0.64}, "La": {"effective_coordination_number": 5.36, "oxygen_bond_angstrom": 2.413, "share_of_its_oxygens_on_Si": 0.48, "share_of_its_oxygens_on_Hf": 0.62}}, "Si_O_Si_bridges": 42, "oxygens_on_one_Si": 12, "O_O_bonds": 0}, "structure_from_the_learned_potentials": {"cell_angstrom": [10.5, 10.5, 30.0], "elements": "Si O O Si O O O O O O O O O O Si O O O O Si O Si O Si O O O Si O O Si O Si Si O O O O O Si O O Si Si Si Si Si O O O O O O Si Si O O O Si Si Si Si O O O O O O Si Si O O O O O Hf O O Hf Hf O O O Hf Hf O Hf O Hf O O Hf O O O O O O O O O O Hf Hf O Hf O Hf Hf Hf O O Hf O O O O O O O O Hf O O O O O O Hf O O Hf O Hf Hf O Hf O Hf Hf Hf O O O La O O O O La O O O La Dy Dy O Dy Dy O O O La O", "tags": "01100000110010110111111101010010011001101110101111100110110000110000011012222112121222122211122222122121112111112111221112112121122211112221212211111111111111111111", "positions_angstrom": [[5.218, 5.362, 8.217], [0.464, 6.61, 12.549], [8.388, 4.155, 9.648], [4.324, 3.213, 6.328], [1.137, 1.319, 6.144], [6.629, 0.207, 6.347], [0.399, 10.289, 8.298], [4.559, 6.758, 7.658], [0.551, 4.487, 9.747], [0.033, 5.441, 14.943], [2.836, 3.386, 5.686], [2.194, 7.564, 6.874], [0.823, 8.288, 10.268], [7.838, 1.337, 8.464], [0.883, 2.929, 9.407], [9.492, 6.523, 10.281], [4.456, 1.588, 6.457], [9.056, 9.585, 9.867], [2.162, 4.67, 18.806], [7.999, 1.236, 13.704], [5.511, 5.03, 9.786], [4.422, 9.78, 9.654], [3.745, 0.367, 10.644], [7.513, 4.362, 13.228], [0.028, 6.51, 5.726], [5.176, 8.75, 13.305], [10.154, 7.907, 7.879], [10.369, 7.452, 11.32], [5.563, 3.87, 5.452], [4.366, 4.037, 7.751], [3.25, 1.835, 11.16], [4.326, 9.26, 6.506], [7.028, 4.199, 6.154], [9.615, 5.176, 9.382], [9.605, 8.675, 12.118], [3.38, 8.829, 8.87], [7.637, 2.713, 6.362], [5.108, 8.636, 10.571], [6.305, 4.296, 12.165], [1.472, 2.885, 6.423], [4.166, 1.759, 15.241], [7.071, 9.6, 11.645], [5.99, 8.393, 11.922], [0.607, 7.782, 6.556], [9.822, 6.133, 13.674], [0.201, 0.11, 6.677], [8.626, 9.775, 11.435], [7.008, 5.089, 14.58], [8.872, 0.678, 12.29], [6.54, 0.691, 14.06], [3.12, 1.936, 17.514], [1.792, 2.91, 8.014], [9.182, 0.542, 6.366], [2.973, 2.577, 15.988], [8.266, 2.52, 9.518], [9.522, 5.233, 7.775], [6.857, 2.5, 10.383], [4.367, 2.962, 10.934], [10.381, 8.952, 9.111], [7.81, 1.194, 6.862], [5.103, 0.162, 6.898], [3.623, 8.076, 7.445], [9.912, 2.18, 9.573], [8.909, 5.085, 12.787], [5.194, 0.178, 8.506], [0.514, 9.245, 5.842], [6.644, 5.122, 7.449], [0.252, 3.848, 5.95], [9.777, 5.136, 6.188], [5.8, 3.723, 10.76], [1.822, 2.251, 10.524], [8.309, 4.967, 5.466], [1.874, 7.323, 18.502], [5.514, 8.476, 22.723], [5.515, 5.757, 22.539], [2.017, 7.012, 24.12], [2.016, 5.758, 22.539], [3.752, 7.039, 20.504], [8.999, 6.026, 20.344], [5.512, 1.756, 24.112], [7.288, 6.864, 16.674], [3.762, 0.463, 24.477], [3.827, 9.791, 20.827], [7.263, 9.594, 23.009], [0.264, 4.349, 23.026], [2.011, 3.232, 22.73], [2.149, 10.496, 16.64], [7.261, 2.904, 24.546], [9.011, 1.756, 24.115], [9.014, 3.235, 22.733], [9.63, 1.754, 19.027], [3.685, 3.196, 19.325], [7.333, 1.822, 20.511], [7.263, 8.158, 24.542], [2.007, 0.508, 22.525], [9.018, 5.763, 22.545], [9.011, 0.509, 22.526], [2.016, 8.478, 22.722], [1.539, 1.82, 15.59], [0.262, 2.903, 24.548], [5.512, 0.506, 22.525], [5.425, 4.46, 18.958], [3.764, 4.346, 23.019], [2.192, 0.562, 20.479], [0.233, 4.608, 20.776], [5.555, 6.019, 20.294], [3.765, 8.16, 24.541], [2.047, 6.024, 20.364], [7.09, 3.268, 19.164], [0.218, 3.488, 19.039], [7.227, 4.641, 20.888], [3.68, 4.533, 20.898], [5.515, 7.01, 24.121], [7.414, 9.659, 16.722], [8.782, 4.51, 18.925], [5.764, 9.83, 18.821], [7.261, 0.462, 24.481], [3.767, 5.715, 24.494], [7.251, 9.856, 20.977], [3.889, 9.582, 16.72], [1.696, 2.307, 19.718], [3.765, 9.595, 23.005], [0.184, 4.118, 17.181], [5.503, 7.179, 18.575], [7.265, 5.715, 24.499], [2.05, 10.001, 18.771], [9.015, 8.481, 22.731], [0.292, 10.012, 20.768], [8.879, 0.446, 20.447], [5.514, 3.231, 22.727], [0.272, 5.716, 24.502], [2.011, 1.756, 24.113], [0.281, 7.203, 20.561], [5.596, 0.561, 20.417], [7.315, 8.144, 18.208], [5.425, 1.985, 18.854], [0.266, 9.597, 23.007], [0.259, 0.462, 24.482], [9.017, 7.013, 24.127], [0.262, 8.57, 18.968], [7.264, 4.349, 23.024], [0.342, 9.67, 16.961], [3.762, 2.904, 24.542], [0.269, 8.159, 24.541], [8.542, 4.941, 16.47], [2.902, 1.519, 12.702], [2.208, 9.986, 14.592], [9.173, 0.907, 14.804], [6.72, 7.051, 12.302], [0.764, 0.801, 13.593], [8.903, 9.645, 18.899], [3.873, 1.773, 20.726], [7.352, 7.137, 20.21], [1.69, 5.723, 16.588], [4.278, 0.152, 13.78], [3.887, 8.562, 18.847], [9.326, 7.153, 18.446], [6.83, 7.346, 14.533], [9.082, 0.542, 17.024], [7.582, 2.525, 17.288], [3.073, 4.148, 15.899], [8.019, 2.844, 13.546], [5.712, 0.784, 16.85], [8.902, 7.284, 14.3]]}, "structure_after_r2SCAN": {"cell_angstrom": [10.5, 10.5, 30.0], "elements": "Si O O Si O O O O O O O O O O Si O O O O Si O Si O Si O O O Si O O Si O Si Si O O O O O Si O O Si Si Si Si Si O O O O O O Si Si O O O Si Si Si Si O O O O O O Si Si O O O O O Hf O O Hf Hf O O O Hf Hf O Hf O Hf O O Hf O O O O O O O O O O Hf Hf O Hf O Hf Hf Hf O O Hf O O O O O O O O Hf O O O O O O Hf O O Hf O Hf Hf O Hf O Hf Hf Hf O O O La O O O O La O O O La Dy Dy O Dy Dy O O O La O", "tags": "01100000110010110111111101010010011001101110101111100110110000110000011012222112121222122211122222122121112111112111221112112121122211112221212211111111111111111111", "positions_angstrom": [[5.218, 5.362, 8.217], [0.553, 6.496, 12.44], [8.4, 4.112, 9.624], [4.324, 3.213, 6.328], [1.137, 1.319, 6.144], [6.629, 0.207, 6.347], [0.399, 10.289, 8.298], [4.559, 6.758, 7.658], [0.561, 4.435, 9.763], [0.251, 5.168, 14.814], [2.836, 3.386, 5.686], [2.194, 7.564, 6.874], [0.82, 8.269, 10.257], [7.838, 1.337, 8.464], [0.907, 2.88, 9.418], [9.493, 6.484, 10.248], [4.456, 1.588, 6.457], [9.067, 9.573, 9.873], [2.426, 4.454, 18.752], [8.119, 1.121, 13.737], [5.527, 5.001, 9.78], [4.488, 9.721, 9.658], [3.878, 0.287, 10.733], [7.592, 4.264, 13.203], [0.028, 6.51, 5.726], [5.253, 8.579, 13.241], [10.154, 7.907, 7.879], [10.38, 7.389, 11.292], [5.563, 3.87, 5.452], [4.366, 4.037, 7.751], [3.31, 1.781, 11.155], [4.326, 9.26, 6.506], [7.028, 4.199, 6.154], [9.63, 5.13, 9.376], [9.596, 8.578, 12.109], [3.38, 8.829, 8.87], [7.637, 2.713, 6.362], [5.228, 8.542, 10.49], [6.365, 4.277, 12.153], [1.472, 2.885, 6.423], [4.378, 1.544, 15.182], [7.09, 9.599, 11.635], [6.1, 8.294, 11.875], [0.607, 7.782, 6.556], [10.006, 5.92, 13.604], [0.201, 0.11, 6.677], [8.654, 9.721, 11.447], [7.148, 5.035, 14.544], [8.959, 0.598, 12.313], [6.725, 0.443, 14.128], [3.434, 1.774, 17.478], [1.792, 2.91, 8.014], [9.182, 0.542, 6.366], [3.224, 2.392, 15.956], [8.292, 2.484, 9.535], [9.522, 5.233, 7.775], [6.891, 2.463, 10.409], [4.405, 2.927, 10.916], [10.381, 8.952, 9.111], [7.81, 1.194, 6.862], [5.103, 0.162, 6.898], [3.623, 8.076, 7.445], [9.935, 2.133, 9.59], [9.039, 4.882, 12.744], [5.194, 0.178, 8.506], [0.514, 9.245, 5.842], [6.644, 5.122, 7.449], [0.252, 3.848, 5.95], [9.777, 5.136, 6.188], [5.837, 3.698, 10.759], [1.888, 2.145, 10.468], [8.309, 4.967, 5.466], [2.152, 7.114, 18.431], [5.81, 8.272, 22.681], [5.811, 5.553, 22.497], [2.313, 6.808, 24.078], [2.312, 5.554, 22.497], [4.032, 6.829, 20.45], [9.292, 5.828, 20.304], [5.808, 1.552, 24.07], [7.568, 6.706, 16.641], [4.058, 0.259, 24.435], [4.118, 9.579, 20.77], [7.559, 9.39, 22.967], [0.56, 4.145, 22.984], [2.307, 3.027, 22.688], [2.431, 10.301, 16.603], [7.556, 2.699, 24.504], [9.306, 1.552, 24.072], [9.309, 3.03, 22.691], [9.902, 1.56, 18.998], [3.971, 2.983, 19.296], [7.624, 1.602, 20.476], [7.558, 7.954, 24.5], [2.303, 0.304, 22.483], [9.313, 5.558, 22.503], [9.306, 0.305, 22.484], [2.311, 8.274, 22.68], [1.77, 1.639, 15.631], [0.557, 2.699, 24.506], [5.808, 0.301, 22.482], [5.714, 4.257, 18.924], [4.059, 4.142, 22.977], [2.477, 0.35, 20.438], [0.52, 4.401, 20.732], [5.845, 5.814, 20.257], [4.061, 7.956, 24.499], [2.337, 5.81, 20.323], [7.379, 3.056, 19.144], [0.499, 3.283, 18.995], [7.521, 4.428, 20.844], [3.957, 4.329, 20.852], [5.81, 6.806, 24.079], [7.707, 9.485, 16.679], [9.067, 4.317, 18.879], [6.06, 9.621, 18.77], [7.556, 0.258, 24.439], [4.063, 5.511, 24.452], [7.544, 9.64, 20.929], [4.157, 9.38, 16.689], [1.974, 2.091, 19.675], [4.06, 9.39, 22.963], [0.421, 3.885, 17.126], [5.807, 6.976, 18.557], [7.56, 5.511, 24.457], [2.327, 9.8, 18.72], [9.31, 8.277, 22.689], [0.584, 9.799, 20.729], [9.165, 0.232, 20.414], [5.81, 3.026, 22.685], [0.568, 5.511, 24.46], [2.306, 1.552, 24.071], [0.583, 7.007, 20.522], [5.883, 0.346, 20.371], [7.6, 7.966, 18.184], [5.716, 1.78, 18.832], [0.561, 9.392, 22.965], [0.555, 0.257, 24.44], [9.312, 6.809, 24.085], [0.552, 8.365, 18.941], [7.559, 4.144, 22.982], [0.619, 9.496, 16.89], [4.057, 2.7, 24.5], [0.564, 7.955, 24.499], [8.759, 4.728, 16.43], [2.972, 1.498, 12.701], [2.459, 9.868, 14.518], [9.335, 0.875, 14.81], [6.966, 7.029, 12.236], [0.911, 0.667, 13.634], [9.2, 9.448, 18.853], [4.154, 1.559, 20.687], [7.646, 6.931, 20.192], [1.904, 5.497, 16.539], [4.439, 0.042, 13.636], [4.17, 8.353, 18.805], [9.615, 6.957, 18.419], [7.083, 7.27, 14.524], [9.357, 0.368, 17.019], [7.863, 2.351, 17.249], [3.332, 3.959, 15.818], [7.961, 2.714, 13.546], [5.968, 0.593, 16.798], [9.145, 7.087, 14.277]]}, "notes_on_the_results": {"known_limit": "Where our DFT code holds a lanthanide's 4f shell in the core, it uses pslibrary's PAW files with an added f projector. That projector was set by agreement with VASP, so a repeat in VASP isn't wholly independent. "}, "run_times": ["melt and quench of 2 cells with the learned potential PET-MAD, 64 runs (164 atoms): 2,774 to 5,912 s each on 4 vCPUs (AMD EPYC, Intel Xeon).", "r²SCAN relaxation in our DFT code, 128 runs (164 atoms): 111 to 2,070 s each on 16 vCPUs (AMD EPYC, Intel Xeon).", "HSE06 single point in our DFT code, 4 runs (164 atoms): 469 to 1,177 s each on 16 vCPUs (AMD EPYC, Intel Xeon)."]}